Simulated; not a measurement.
{"formula": "Ti13Co8Al9", "space_group": "R3m", "property": "plasma frequency and Fermi velocity", "method": {"name": "r²SCAN", "program": "The DFT code and BoltzTraP2 26.3.1", "known_error": "In our tests on 28 metals, its plasma frequencies missed the measured ones by 13% in the median and were mostly too high, most of all in the magnets Fe and FeSn, at 1.7 and 2.6 times the measured."}, "notes": ["BoltzTraP2 interpolated the bands from 366 irreducible k-points. The sums over the Fermi surface are at 300 K, without spin–orbit coupling, averaged over magnetic domains. The plasma frequency is Drude's, unscreened. All electrons are taken to have one mean free path λ, which isn't calculated. Correlations that make electrons heavier are left out.", "These are the figures of the magnetic order that is given, and can change much with that order.", "The remaining notes are on the crystal's structure and ground state.", "r²SCAN can give a metal moments that are too large, or that the real one lacks, and can choose the wrong order."], "caution": "The crystal's structure or ground state is in some doubt; see the notes after the results.", "values": {"plasma_frequency_eV": 0.75, "rms_fermi_velocity_1e5_m_per_s": 0.91, "resistivity_times_mean_free_path_1e-16_ohm_m2": 86.5, "lowest_plasma_frequency_eV": 0.74, "highest_plasma_frequency_eV": 0.77, "resistivity_times_mean_free_path_along_best_axis_1e-16_ohm_m2": 80.4, "resistivity_times_mean_free_path_along_worst_axis_1e-16_ohm_m2": 89.9, "spin_polarisation_of_current_percent": -14}, "structure": {"cell": {"a": 8.414, "c": 20.676}, "sites": [["Ti", "3a", 0, 0, 0], ["Ti", "9b", 0.123, 0.877, 0.3389], ["Ti", "9b", 0.1369, 0.8631, 0.6882], ["Ti", "9b", 0.1736, 0.8264, 0.8269], ["Ti", "9b", 0.2054, 0.7946, 0.2155], ["Co", "3a", 0, 0, 0.1204], ["Co", "3a", 0, 0, 0.6235], ["Co", "9b", 0.1658, 0.8342, 0.9534], ["Co", "9b", 0.1688, 0.8312, 0.4542], ["Al", "3a", 0, 0, 0.2386], ["Al", "3a", 0, 0, 0.4486], ["Al", "3a", 0, 0, 0.7792], ["Al", "9b", 0.1585, 0.8415, 0.0806], ["Al", "9b", 0.215, 0.785, 0.5666]], "relaxed_in": "r²SCAN", "starting_structure": "a calculated one from the Materials Project"}, "ground_state": {"method": "r²SCAN", "program": "dft", "energy_above_hull_meV_per_atom": 0, "magnetic_order": "ferrimagnetic", "kind_of_order_is_decided_in_this_method": false}, "notes_on_the_results": {"notes": ["The plasma frequency is 0.74 eV in the ab plane and 0.77 along c, with a root mean square of 0.75.", "The resistivity times λ is 89.9 × 10⁻¹⁶ Ω m² in the ab plane and 80.4 along c, with a harmonic mean of 86.5.", "The mean plasma frequency is 0.49 eV for the majority spin and 0.57 eV for the minority spin, which add in squares. In these sums the two spins have 0.19 and 0.18 states per eV and atom, with root-mean-square velocities of 0.83 and 0.99 × 10⁵ m/s. With one relaxation time, the current's spin polarisation is 14%, in favour of the minority spin.", "The remaining notes are on the crystal's structure and ground state.", "The magnetic order is undecided, since the lowest states are too close to rank with confidence.", "In its magnetic order, a distortion shifts atoms by up to 0.02 Å, which is averaged out in the structure that is given."]}, "run_times": {"this_property": ["r²SCAN single point with band energies, 8 runs (30 atoms, 6×6×6 k-mesh, spin-polarised): from 5.6 min to 11 min (both of those: bands at 160 k-points) on 16 vCPUs (Intel Xeon), summing to 63 min.", "BoltzTraP2, band interpolation and Boltzmann transport, 3 runs (30 atoms, 17 bands): from 3 s (58 irreducible k-points) to 4 s (366 irreducible k-points) on 4 vCPUs (Intel Xeon), summing to 10 s.", "Together these used 17 vCPU-hours."]}}